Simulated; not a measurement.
{"formula": "YZnPS", "space_group": "R-3m", "property": "refractive index and optical absorption", "method": {"name": "r²SCAN+rVV10 by independent particles, moved to HSE06's gap, without excitons, local fields, phonons or spin–orbit coupling", "program": "dft", "known_error": "In our tests on 54 crystals with direct gaps over 1.2 eV, it missed the refractive index measured below the gap by 3% on average, while Abbe numbers were about a quarter too high, and absorption near the edge was often only half the measured."}, "notes": ["Local fields would lower the index and the absorption most for light polarised perpendicular to its layers. In our tests on four layered semiconductors, that index less the one within the layers was 0.2 to 0.6 too high, so a large birefringence may be half the real one, and a small one many times too small or of the wrong sign.", "The onsets share the error of HSE06's gap. In our tests on 150 semiconductors to which it gave 1 to 4 eV, HSE06 missed the measured gap by 0.3 eV on average, and was up to about 1 eV too narrow in ionic ones.", "The remaining notes are on the crystal's structure and ground state.", "The gap in r²SCAN+rVV10 is typically 20 to 30% too narrow, by our tests."], "caution": "Some of these results are doubtful; see the notes after them.", "structure": {"cell": {"a": 4.016, "c": 37.388}, "sites": [["Y", "6c", 0, 0, 0.0941], ["Zn", "6c", 0, 0, 0.3092], ["P", "6c", 0, 0, 0.3761], ["S", "6c", 0, 0, 0.2069]], "relaxed_in": "r²SCAN+rVV10", "starting_structure": "a calculated one from the Alexandria database"}, "values": {"refractive_index_at_long_wavelengths": 2.84, "electronic_permittivity": 8.09, "refractive_index_at_589_nm": 3.15, "refractive_index_at_589_nm_by_polarisation": {"across c": 3.22, "along c": 3.0}, "birefringence_at_long_wavelengths": 0.153, "birefringence_at_589_nm": 0.221, "abbe_number": null, "onset_of_direct_absorption_at_1_per_μm_eV": 2.68, "onset_above_band_gap_eV": 0.92, "onset_of_direct_absorption_at_10_per_μm_eV": 3.04, "direct_absorption_at_589_nm_per_μm": 0.018, "efficiency_of_an_ideal_solar_cell_0.5_μm_thick_by_direct_absorption_percent": 6.1}, "ground_state": {"method": "r²SCAN+rVV10", "program": "dft", "energy_above_hull_meV_per_atom": 80, "magnetic_order": "none"}, "notes_on_the_results": {"notes": ["Every transition is moved up by 0.50 eV, which makes the least direct gap 1.94 eV, as in HSE06. The band gap in HSE06 is 1.77 eV, and without phonons nothing is absorbed between the two.", "The transition across r²SCAN+rVV10's least direct gap, at Γ, is forbidden or nearly so: its Kane energy 2|p|²/m is under 0.01 eV. The first transition at that point whose mean Kane energy is 1 eV or more lies 0.78 eV higher.", "Direct absorption that is under 1 per μm, but can still matter in a thick piece, begins at the least direct gap of 1.94 eV.", "Some polarisation reaches 1 per μm at 2.67 eV, and at 2.98 eV all of them do, a spread of 0.31 eV. By axis, it is first reached at 2.67 eV across c and 2.98 eV along c.", "Up to 9 eV, the mean ε₂, smoothed by 0.1 eV, has peaks of 14 at 3.9 eV and 16 at 4.7 eV.", "Light of 589 nm lies above the direct gap, so the index there is the real part of a complex one, which we haven't tested and which can change fast with the wavelength. The mean index rises by 0.3210 from 656 to 486 nm, for an Abbe number of 6.7, which doesn't count, since the crystal absorbs at or near those wavelengths.", "Sunlight (AM1.5G) offers 20.6 mA/cm² above the band gap of 1.77 eV, of which a film 500 nm thick on a mirror, with no reflection at its front, absorbs 4.7 by direct transitions. With only the radiative loss of a perfect absorber with that gap, a film's efficiency would be 6.1%."]}, "run_times": {"this_property": ["HSE06 single point with band energies (8 atoms, 100 k-points, bands at 2 k-points): 19 s on 16 vCPUs (AMD EPYC).", "r²SCAN+rVV10 single point with independent-particle optics (8 atoms, 98 k-points, 78 bands, k·p interpolation between the k-points): 39 s on 4 vCPUs (AMD EPYC).", "r²SCAN+rVV10 single point with independent-particle optics (8 atoms, 98 k-points, 1 k-point for the optics, 23 empty bands): 18 s on 4 vCPUs (AMD EPYC).", "Together these used 8.9 vCPU-minutes."]}}